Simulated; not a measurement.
{"formula": "Ce2Sb", "space_group": "I4/mmm", "property": "surface energy and work function", "of": {"face": "(0 0 1)", "termination": "Ce, with Sb at 0.79 Å beneath it as cut"}, "method": {"name": "r²SCAN+rVV10 on a slab", "program": "dft"}, "notes": ["The cut breaks 19.9 Ce–Ce (4.06 Å) and 10.0 Ce–Sb (3.33 Å) bonds per nm², for the two new faces together.", "The slab is bare and stoichiometric. A learned potential (PET-OMat) chose its cut and starting positions, from which r²SCAN+rVV10 relaxed it.", "The values leave out spin–orbit coupling.", "The remaining notes are on the crystal's structure and ground state.", "r²SCAN leaves the 4f electron of trivalent Ce at the Fermi level, which can make an insulator a metal. A partly filled 4f shell has several states in r²SCAN, and a calculation can end in one that is up to 0.1 eV per atom above the lowest.", "r²SCAN+rVV10 can give a metal moments that are too large, or that the real one lacks, and can choose the wrong order."], "caution": "Some of these results are doubtful; see the notes after them.", "structure": {"cell": {"a": 4.482, "c": 18.111}, "sites": [["Ce", "4c", 0, 0.5, 0], ["Ce", "4e", 0, 0, 0.18], ["Sb", "4e", 0, 0, 0.3637]], "relaxed_in": "r²SCAN+rVV10", "starting_structure": "a measured one from the Crystallography Open Database", "slab": {"atoms": 12, "thickness_A": 18.1, "surface_cell": {"a": 4.48, "b": 4.48, "gamma": 90.0}}}, "values": {"surface_energy_J_per_m2": null, "work_function_eV": null}, "ground_state": {"method": "r²SCAN+rVV10", "program": "dft", "energy_above_hull_meV_per_atom": 0, "magnetic_order": "ferrimagnetic"}, "notes_on_the_results": {"notes": ["Those differ slightly, which adds to the error of any difference between the runs, and can by itself fail a check.", "The slab, or the cell that it's set against, may not have kept the crystal's state of spins and orbitals. So its figures are unreliable, and none is given as a value.", "The remaining notes are on the crystal's structure and ground state.", "A further run with spin–orbit coupling ended with markedly other moments than the ground state's, which may or may not be the coupling's doing."], "on_the_method": {"known_error": "None applies, since it gives no value."}}, "run_times": {"this_property": ["The learned potential PET-OMat, first guess at the structure, which DFT may not use (6 atoms): 9 s on 4 vCPUs (Intel Xeon).", "The learned potential PET-OMat, screening and relaxations of candidate slabs, 3 runs (at most 96 atoms): from 42 s (1 face) to 4.2 min (12 faces) on 16 vCPUs, summing to 5.8 min.", "r²SCAN+rVV10 relaxation in a fixed cell (12 atoms, 81 k-points, spin-polarised, cell with vacuum, 6 steps): 8.7 min on 16 vCPUs (Intel Xeon).", "r²SCAN+rVV10 single point, 2 runs (spin-polarised): 7.1 min (6 atoms, 1,352 k-points) and 27 min (12 atoms, 169 k-points, cell with vacuum) on 16 vCPUs (Intel Xeon).", "r²SCAN+rVV10 relaxation in a fixed cell, 2 runs (18 atoms, 36 k-points, spin-polarised, cell with vacuum): 21 min (10 steps) and 30 min (8 steps) on 16 vCPUs (Intel Xeon).", "r²SCAN+rVV10 single point, 4 runs (spin-polarised): from 93 s (6 atoms, 1,235 k-points) to 21 min (18 atoms, 65 k-points, cell with vacuum) on 16 vCPUs (Intel Xeon), summing to 37 min.", "r²SCAN+rVV10 relaxation in a fixed cell, with its SCF unconverged, 4 runs (36 atoms, 18 k-points, spin-polarised, cell with vacuum): 73 min to 2.1 h each on 16 vCPUs, summing to 6.5 h.", "r²SCAN+rVV10 relaxation in a fixed cell, out of memory, 2 runs (36 atoms, 18 k-points, spin-polarised, cell with vacuum): 2 to 3 s each on 32 vCPUs (Intel Xeon).", "Together these used 140 vCPU-hours.", "These runs were for 5 cuts of its faces together."]}}